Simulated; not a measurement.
{"formula": "CuHg2AlS4", "space_group": "I-4", "property": "point defect", "of": {"defect": "Cu on Hg's site", "site": ["Hg", "2b", 0, 0, 0.5]}, "method": {"name": "HSE06 supercell at one k-point, with the atoms held where r²SCAN left them after a search in PBEsol, and corrected for its size", "program": "VASP 6.6.1, with our DFT code for the band gap and the permittivities, and pydefect 0.10.1 for the correction", "known_error": "This sort of defect wasn't checked systematically, but donors' levels deeper than 0.1 eV were 0.3 eV from measured ones on average, and anion vacancies' 0.5 eV; it binds localised holes less deeply than our study in r²SCAN, by up to 2 eV in the widest gaps."}, "notes": ["Where Cu has a partly filled d or f shell, its levels are less sure, since its structures and spins come from semilocal functionals, and a hybrid too can misplace such a shell.", "Only the nearest neighbours are listed, so longer bonds may be left out.", "The remaining notes are on the crystal's structure and ground state.", "r²SCAN puts Cu's and Ag's filled d levels too high, so such a compound's gap is typically 0.6 to 1.1 eV too narrow, and can close."], "caution": "Some of these results are doubtful; see the notes after them.", "values": {"host_band_gap_eV": 1.33, "stable_charges": [0, -1], "further_charges_may_be_stable": true, "transition_levels": [{"charges": "0/-1", "above_valence_band_eV": 0.44, "below_conduction_band_eV": 0.89}]}, "structure": {"cell": {"a": 5.648, "c": 10.938}, "sites": [["Cu", "2a", 0, 0, 0], ["Hg", "2b", 0, 0, 0.5], ["Hg", "2c", 0, 0.5, 0.25], ["Al", "2d", 0, 0.5, 0.75], ["S", "8g", 0.2057, 0.2531, 0.8745]], "relaxed_in": "r²SCAN", "starting_structure": "a calculated one from the Alexandria database"}, "ground_state": {"method": "r²SCAN", "program": "our DFT code", "energy_above_hull_meV_per_atom": 16, "magnetic_order": "none"}, "notes_on_the_results": {"notes": ["Charges from +1 to −3 were calculated, in a supercell of 48 atoms whose images lie 10.5 Å apart. There, at one mean-value k-point, away from Γ, VASP relaxed 15 defect structures with PBEsol, and then, with r²SCAN, the best at each charge that the defect held. A relaxation stops, often at its first step in the second functional, once it is predicted to gain under 4 meV more in the first or 8 meV in the second, and that gain is counted. One that runs out of steps may have up to 50 meV left. The size correction (after Kumagai and Oba) uses a static permittivity of 14.1 to 19.0 by axis, from our DFT code's perturbation theory with r²SCAN. That functional gives this crystal a direct gap of only 0.50 eV, so the permittivity is a rough one, from a coarse k-mesh that avoids the points of high symmetry. Of two sites it is on the one that is lowest at a charge of −1, by 0.04 eV in PBEsol. Its other charges were started only there, and on another site its levels may differ.", "VASP then ran HSE06 on three of the defect's structures and on the perfect cell, with the atoms held. Those are the states that were stable in r²SCAN or might become so, with any other spin that lay lowest in PBEsol but that neither of the two could hold, and the hybrid hasn't tested any other charge. The valence-band top is the perfect cell's highest level, moved by r²SCAN's step from its k-point to the true top, and the gap of 1.3 eV is HSE06's by our DFT code. These values leave out spin–orbit coupling, which narrows the ground state's gap by 0.03 eV.", "As the Fermi level rises through the gap, the defect's charge goes from 0 to −1. (0/−1) lies 0.44 eV above the valence-band top and 0.89 eV below the conduction-band bottom. No positive state was found to be stable in the gap (but no starting structure put a second hole into the first one's distortion).", "Counting from the valence-band top, the study from r²SCAN's energies, in the same gap, has (0/−1) at 0.50 eV. That study's energy at a charge of 0 isn't plain r²SCAN's, whose self-interaction tends to spread a carrier. The trapped hole's energy is taken from its orbital, as calculated in the same structure without that carrier.", "At a charge of −1, it has 4 S at 2.34 Å, where Hg had 4 S at 2.57 Å. At a charge of 0, with one unpaired electron and 55% of the atoms' spin on three Cu, it has 4 S at 2.34 to 2.38 Å, where Hg had 4 S at 2.57 Å.", "With self-interaction taken out, the study in r²SCAN traps a hole 0.50 eV from the valence-band top, at a charge of 0. Methods can differ by half an eV or more on such a carrier, even on one structure."]}, "run_times": {"this_property": ["Our DFT code, r²SCAN single point (8 atoms, 4×4×4 k-mesh): 11 s on 4 vCPUs (Intel Xeon Platinum 8259CL).", "Our DFT code, HSE06 single point with band energies (8 atoms, 5×5×5 k-mesh, bands at 1 k-point): 36 s on 16 vCPUs (AMD EPYC).", "Our DFT code, r²SCAN single point with band energies (8 atoms, 5×5×5 k-mesh, bands at 4 k-points): 7 s on 4 vCPUs (Intel Xeon).", "Our DFT code, r²SCAN DFPT permittivity and Born charges with their ground state (8 atoms, 4×4×4 k-mesh): 10 min on 4 vCPUs (Intel Xeon Platinum 8259CL).", "Our DFT code, r²SCAN DFPT Γ-point phonons with their ground state (8 atoms, 4×4×4 k-mesh): 30 min on 4 vCPUs (Intel Xeon Platinum 8259CL).", "pydefect, finite-size charge corrections, 24 runs: 2 to 5 s each on 4 vCPUs, summing to 60 s.", "Its runs, timed or not, include those on the perfect crystal, and the semilocal search for the defect's structures."]}}